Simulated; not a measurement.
{"formula": "ZnSnP2", "space_group": "I-42d", "property": "the elastic constants, and the bulk, shear and Young's moduli, in a hybrid", "method": {"name": "small strains in a hybrid, starting from the crystal as relaxed in r²SCANh", "program": "dft", "run_in": "r²SCANh", "as_run": ["The DFT code strained the relaxed crystal in r²SCANh. Its stresses are corrected for a coarse k-mesh by runs of r²SCAN."], "in_general": "The crystal is strained slightly along each independent direction, in the hybrid that relaxed it and its own magnetic order. Each cell's atoms are relaxed on a coarse k-mesh, and r²SCAN's change of stress on a fine one corrects for that, except in a magnetic or correlated insulator, or where a strain nearly closes r²SCAN's gap. The moduli are Hill's means at 0 K. The DFT code relaxes the crystal and each strained cell's atoms, and gives the stresses. Our own scripts combine them and fit the constants."}, "notes": ["The DFT code strained the relaxed crystal in r²SCANh. Its stresses are corrected for a coarse k-mesh by runs of r²SCAN."], "values": {"bulk_modulus_in_GPa": 76, "shear_modulus_in_GPa": 45, "Young's_modulus_in_GPa": 112}, "structure": {"cell": {"a": 5.645, "c": 11.305}, "sites": [["Zn", "4a", 0, 0, 0], ["Sn", "4b", 0, 0, 0.5], ["P", "8d", 0.23, 0.25, 0.125]], "relaxed_in": "r²SCANh", "starting_structure": "a calculated one from the Materials Project"}, "notes_on_the_results": {"notes": ["Elastic constants in GPa (atoms relaxed under strains of about 1%, x along a and y in the plane of a and b): C₁₁ = 115, C₁₂ = 55.4, C₁₃ = 55.7, C₃₃ = 118, C₄₄ = 58.2, C₆₆ = 57.6.", "A polycrystal, by Hill's mean: bulk modulus 75.6 GPa, shear modulus 44.6 GPa, Young's modulus 112 GPa, Poisson's ratio 0.25.", "Held at the hybrid's lattice and not its own, and with its atoms relaxed, r²SCAN gives a bulk modulus of 74.8 GPa and a shear modulus of 43.8 GPa."]}, "run_times": {"this_calculation": ["r²SCAN relaxation in a fixed cell for the elastic constants, 3 runs (8 atoms, 5×5×5 k-mesh): from 19 s (3 steps) to 41 s (6 steps) on 4 vCPUs (AMD EPYC), summing to 1.7 min.", "r²SCAN relaxation in a fixed cell for the elastic constants, 2 runs (8 atoms, 5×5×5 k-mesh, 5 steps): 31 to 32 s each on 16 vCPUs (Intel Xeon).", "r²SCANh relaxation in a fixed cell for the elastic constants, 4 runs (8 atoms, 32 k-points, 2 steps): 51 s to 3.1 min each on 16 vCPUs, summing to 7.5 min.", "r²SCAN single point for the elastic constants, 8 runs (8 atoms): from 3 s (32 k-points) to 7 s (5×5×5 k-mesh) on 4 vCPUs (AMD EPYC), summing to 36 s.", "Together these used 2.4 vCPU-hours."]}}